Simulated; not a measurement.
{"property": "migration barrier of a dopant or an impurity", "host": "GeO2", "host_structure": "α-quartz", "guest": "H", "defect": "interstitial H", "charge": 1, "unpaired_electrons": 0, "choice_of_charge": "A rough first look in r²SCAN tried the charges +1 and −1. This one was taken as the lowest of those over part of the gap. It needn't be the stable one at a given Fermi level.", "definition": "The highest point of the lowest path that was found on which the guest can travel without end in at least one direction, counted from the defect's lowest form (a form is a relaxed local minimum), at a fixed charge and spin. As for diffusion in equilibrium, the path needn't pass through that form, though a guest that starts there has to get out of it first. The guest may take a host atom's site while that atom stays beside it (within 3.3 Å for the lowest form, unless the path has a lower one, and about 4.7 Å on the way, or 0.3 Å more in the larger cell). It leaves out the energy to form the defect, and any trapping at others.", "method": "Plane-wave PAW DFT in our DFT code, on the host's r²SCAN lattice, with the supercell fixed and all atoms free. Forms were relaxed from many starts and joined by climbing-image elastic bands, in r²SCAN at 420 eV, in 72 sites with one mean-value k-point. The search then went on from its low forms and hops in 243 sites with the Γ point. In all it took 82 relaxations and 55 bands in r²SCAN. r²SCAN's barrier is from single points on the deciding structures, at 520 eV with one mean-value k-point. HSE06's adds to each of those the change from r²SCAN to HSE06 in the 72-site cell, where both relaxed the forms and the bands. HSE06 had no search of its own. The barrier has no spin polarisation. Single points at 420 eV, with the searches' k-points, then tested the lowest form and the highest saddle against r²SCAN's triplet and, if that lay under 2.5 eV above, against a start with opposite spins. Warnings about magnetism can come from those. A charged cell has a uniform background, and no correction, which would nearly cancel in a barrier. There is no zero-point, thermal, spin–orbit or added dispersion term.", "known_errors": "Against measured barriers of interstitials, r²SCAN missed 13 in covalent semiconductors, mostly silicon, by 0.11 eV on average (at worst 0.75 too low); 5 of H, Li and He in TiO₂, SnO₂ and In₂O₃ by 0.42 eV on average (at worst 1.15 too low); and 10 loosely measured ones, most in nitrides, by 0.43 eV on average (at worst 1.15 too low). HSE06 did about as well. None was of a halogen or in HfO₂, ZrO₂ or Al₂O₃, and a measured barrier can include trapping or be along a harder direction. The search can miss a lower form or path. A second one, with other random starts and twice the effort, moved 3 of 97 barriers by over 0.1 eV. VASP, on the same structures, came within 0.02 eV of 18 r²SCAN barriers of closed-shell defects in hosts with a gap, on average, and 0.11 at worst.", "migration_barrier_eV": {"r2SCAN": 0.3, "HSE06": 0.31}, "r2SCAN_barrier_is_for_travel": "in all three dimensions", "directions": {"about": "These are r²SCAN's as relaxed, and those by extent count from form A. Directions and planes are in the conventional cell, and stand for their equivalents, which together may span more dimensions than one path does. All but the lowest had a lighter search, and so are upper bounds.", "r2SCAN_barriers_by_extent_of_travel_eV": {"in all three dimensions": 0.3}}, "path": {"about": "Structures and energies here are r²SCAN's as relaxed, before the final single points, and energies count from form A. A letter stands for all of a form's copies by symmetry, and a hop may be taken either way. Up to five of the lowest forms are listed, with those on the path. Other atoms than those named may lie well off their sites.", "forms": {"A": {"r2SCAN_energy_eV": 0.0, "is": "H between the sites. Nearest to the guest are 1 O at 0.99 Å."}, "B": {"r2SCAN_energy_eV": 0.07, "is": "H between the sites. Nearest to the guest are 1 O at 0.99 Å."}, "C": {"r2SCAN_energy_eV": 0.21, "is": "H between the sites. Nearest to the guest are 1 O at 1.01 Å and 1 O at 1.65 Å."}}, "hops": [{"hop": 1, "between": ["B", "A"], "largest_moves": "H by 1.9 Å", "r2SCAN_energies_along_it_eV": [0.07, 0.08, 0.11, 0.1, 0.05, 0.0]}, {"hop": 2, "between": ["B", "C"], "largest_moves": "H by 1.4 Å", "r2SCAN_energies_along_it_eV": [0.07, 0.11, 0.1, 0.3, 0.21], "is_the_highest": true}, {"hop": 3, "between": ["B", "C"], "largest_moves": "H by 1.4 Å", "r2SCAN_energies_along_it_eV": [0.07, 0.1, 0.21, 0.22, 0.21]}], "a_sequence_of_hops_that_repeats": [1, 2, 3, 1], "at_the_highest_saddle": "Nearest to the guest are 2 O at 1.23 Å."}, "r2SCAN_as_relaxed_by_sites_in_the_supercell_eV": {"72": 0.3, "243": 0.3, "72, for the larger cell's form and saddle": 0.3}, "structures": {"about": "The cells are the host's r²SCAN ones. The atoms are those within 4.5 Å of the guest, in Å from it, as r²SCAN relaxed them. The saddle needn't lie beside the lowest form.", "space_group": "P3_121 (152)", "conventional_cell_ang": [[4.986, 0.0, 0.0], [-2.493, 4.318, 0.0], [0.0, 0.0, 5.677]], "supercell_ang": [[-7.48, 12.955, 0.0], [-7.48, -12.955, 0.0], [0.0, 8.637, 17.032]], "lowest_form": ["H 0.00 0.00 0.00", "O 0.85 0.47 0.16", "O -1.73 -0.95 -0.36", "Ge 2.09 -0.74 0.89", "Ge 1.10 1.82 -1.15", "O 0.97 -1.95 1.40", "O 0.23 1.12 -2.46", "O 0.34 -2.31 -1.52", "Ge -1.31 -2.55 -1.00", "O -1.98 -0.17 2.31", "O -1.47 2.37 1.37", "Ge -2.92 -0.59 0.90", "O 3.06 -1.03 -0.51", "O -2.20 2.01 -1.53", "O 0.57 3.28 -0.43", "Ge -1.38 1.38 2.82", "O 0.29 1.15 3.28", "Ge -1.43 1.38 -2.97", "O 2.78 1.91 -1.49", "O 2.93 -0.13 2.25", "Ge -0.49 3.73 0.91", "O -1.50 -3.63 0.36", "O -2.03 -0.18 -3.43", "O -3.97 0.67 0.33", "Ge 1.11 -3.02 2.81", "Ge 1.15 -2.98 -2.93", "Ge -3.85 1.78 -1.02", "O 3.45 2.42 1.37", "O -2.19 -3.11 -2.39"], "highest_saddle": ["H 0.00 0.00 0.00", "O -0.90 0.73 0.41", "O 0.95 -0.55 -0.55", "Ge -1.31 -0.10 2.01", "Ge 1.21 0.51 -2.02", "Ge -0.31 2.40 -0.02", "O 0.69 2.05 -1.41", "O 0.30 -0.37 2.59", "Ge 1.99 -1.92 0.04", "O -1.97 -1.58 1.42", "O 0.53 2.81 1.43", "O -2.17 0.68 -2.38", "O 0.30 -0.19 -3.31", "O -1.97 -2.32 -1.35", "O 0.91 -3.17 0.56", "Ge -2.99 -1.94 0.02", "O 2.97 -1.46 1.40", "O 3.47 1.11 0.52", "O 2.88 0.61 -2.41", "O -1.52 3.54 -0.52", "O -2.25 0.82 3.12", "O 2.94 -2.31 -1.37", "O -3.93 -0.56 -0.45", "Ge -1.37 0.04 -3.79", "Ge 1.18 0.44 3.89", "Ge 3.64 0.07 1.91", "Ge -3.84 0.46 -1.88", "O 0.28 -3.62 -2.38", "O 2.78 0.73 3.29"]}, "warnings_in_any_run_including_those_set_aside": {"cutoff_below_recommended": "The cutoff of 420 eV is below the recommended 500 eV.", "neb_end_point": "The last end point is at least 0.135 eV higher than another geometry on the same side of the energy maximum, so the barrier from this end point is underestimated.", "lost_moment": "An atom or the cell lost its initial magnetic moment."}, "run_times": ["a first look at one charge, with several r²SCAN relaxations side by side, in our DFT code (73 atoms): 120 s on 16 vCPUs (AMD EPYC).", "a stretch of the search, which is many r²SCAN relaxations and elastic bands, in our DFT code, 2 runs (73 to 244 atoms): 2,335 to 2,778 s each on 16 vCPUs (AMD EPYC).", "r²SCAN single point, in our DFT code, 2 runs (73 atoms): 14 to 18 s each on 16 vCPUs (AMD EPYC).", "r²SCAN single point, at the higher cutoff and on the finer mesh, in our DFT code, 6 runs (244 atoms): 64 to 73 s each on 16 vCPUs (AMD EPYC).", "relaxations in r²SCAN and then in HSE06, in our DFT code, 2 runs (73 atoms): 52 to 66 s each on 16 vCPUs (AMD EPYC).", "elastic bands in r²SCAN and then in HSE06, with their ends' relaxations, in our DFT code, 4 runs (73 atoms): 236 to 261 s each on 16 vCPUs (AMD EPYC).", "HSE06 single point, in our DFT code (73 atoms): 39 s on 16 vCPUs (AMD EPYC).", "r²SCAN single points that test a closed shell against spin-polarised states, in our DFT code, 3 runs (73 to 244 atoms): 28 to 152 s each on 16 vCPUs (AMD EPYC)."]}